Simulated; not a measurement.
{"formula": "ZnNi2IrO6", "space_group": "R3", "property": "lattice thermal conductivity", "of": {"temperature_K": 300}, "method": {"name": "the phonons' Boltzmann equation with three-phonon, four-phonon and isotope scattering but none by spins, and wave-like tunnelling between branches, on forces from r²SCAN+U", "program": "The DFT code, phono3py 4.13 and FourPhonon 1.3, with our own scripts for the force constants", "known_error": "In our test of r²SCAN near 300 K on 44 crystals that are bonded in three dimensions, it lay typically 13% above single crystals' measured values and 50% above polycrystals', and one in ten was off by a factor of 2. None of those was a metal or a magnet, or held hydrogen."}, "notes": ["The crystal is taken as perfectly ordered, and any mixing of its elements on one kind of site, as in a solid solution, would usually lower the conductivity, and greatly if their masses differ widely.", "The conductivity is a mean over directions, for the perfect lattice as it is at 0 K, whether or not that survives to this temperature.", "The force constants were fitted to the forces in 142 randomly displaced supercells, with Born charges found by perturbation theory with PBEsol+U, on the crystal as relaxed in that, with a U of 2.5 eV on Ir and 6.2 eV on Ni.", "The forces are those of the ferrimagnetic state that was calculated, at 0 K. Heat that the spins carry is left out, and so is their scattering of phonons. That scattering would lower the lattice's part, above all where the spins are disordered. In our test at 300 K, MnF₂, MnO and MnTe, and NiO and Fe₂O₃ with a U, came out at 0.7 to 1.4 times their measured conductivities, but Cr₂O₃ at 3.4 times.", "The strongest bonds set the cubic forces' share, which says little of a loosely held atom.", "The carriers' medians are weighted by the heat that each mode carries, and that of the free path needn't be the product of the other two. These medians follow whichever modes still carry the heat, so more scattering can raise them.", "Branches are counted from the lowest at each wavevector.", "The phonons' mesh has 1,089 wavevectors, and a listed mode's share of the heat is that of all its equivalent wavevectors together. The modes nearest Γ also stand for the longer waves that the mesh misses, so their shares, and those of the lowest frequencies, depend on the mesh.", "Tunnelling between branches is in the conductivity, and is left out of the shares of the heat and of the medians.", "An element's sites are numbered in the order in which the structure lists them.", "The heat capacity and the diffusivity too are the vibrations' alone.", "Wavevectors q are in the reciprocal axes of the conventional cell.", "The values leave out spin–orbit coupling.", "The remaining notes are on the crystal's structure and ground state.", "The magnetic orders were compared without spin–orbit coupling, which is strong on Ir, and can change which is lowest.", "r²SCAN+U can choose the wrong magnetic order, or give one to a crystal that really has none."], "caution": "The crystal's structure or ground state is in some doubt; see the notes after the results.", "values": {"conductivity_W_per_m_K": 7.3, "conductivity_by_axis_W_per_m_K": {"a": 7.4, "b": 7.4, "c": 7.3}, "isotopically_pure_conductivity_W_per_m_K": 7.4, "conductivity_in_100_nm_grains_W_per_m_K": 4.4, "conductivity_by_axis_within_one_100_nm_grain_W_per_m_K": {"a": 4.5, "b": 4.5, "c": 4.2}, "frequency_below_which_heat_is_carried_in_100_nm_grains_cm-1": {"50%": 77, "90%": 160}, "percent_of_heat_by_the_lowest_three_branches_in_100_nm_grains": 85, "lattice_thermal_diffusivity_mm2_per_s": 2.4, "isochoric_heat_capacity_MJ_per_m3_K": 3.12, "heat_carriers": {"median_free_path_nm": 52, "median_speed_km_per_s": 3.0, "median_lifetime_ps": 15, "percent_of_heat_capacity_that_carries_half_the_heat": 0.6}, "frequency_below_which_heat_is_carried_cm-1": {"50%": 60, "90%": 118}, "percent_of_heat_by_frequency_cm-1": {"0 to 20": 2, "20 to 40": 22, "40 to 60": 25, "60 to 80": 22, "80 to 100": 15, "100 to 120": 5, "120 to 140": 2, "140 to 160": 2, "160 to 180": 1, "over 180": 5}, "percent_of_heat_by_branch": {"1": 22, "2": 45, "3": 24, "4": 2, "5": 1, "6": 1, "7 to 30": 5}, "modes_that_carry_the_most_heat": [{"branch": 3, "at": "q = (1/11, 0, 0)", "equivalent_wavevectors": 6, "frequency_cm-1": 41, "speed_km_per_s": 5.9, "lifetime_ps": 39, "percent_of_heat": 7.0}, {"branch": 2, "at": "q = (1/11, 0, 1/3)", "equivalent_wavevectors": 6, "frequency_cm-1": 33, "speed_km_per_s": 3.2, "lifetime_ps": 120, "percent_of_heat": 6.1}, {"branch": 2, "at": "q = (1/11, 0, 0)", "equivalent_wavevectors": 6, "frequency_cm-1": 22, "speed_km_per_s": 3.4, "lifetime_ps": 87, "percent_of_heat": 5.2}, {"branch": 3, "at": "q = (0, 0, 1/3)", "equivalent_wavevectors": 2, "frequency_cm-1": 45, "speed_km_per_s": 5.5, "lifetime_ps": 49, "percent_of_heat": 3.4}, {"branch": 2, "at": "q = (1/11, 1/11, 0)", "equivalent_wavevectors": 6, "frequency_cm-1": 40, "speed_km_per_s": 3.3, "lifetime_ps": 56, "percent_of_heat": 2.6}, {"branch": 1, "at": "q = (0, 1/11, 1/3)", "equivalent_wavevectors": 6, "frequency_cm-1": 32, "speed_km_per_s": 3.2, "lifetime_ps": 47, "percent_of_heat": 2.5}, {"branch": 2, "at": "q = (0, 1/11, 1/3)", "equivalent_wavevectors": 6, "frequency_cm-1": 34, "speed_km_per_s": 3.2, "lifetime_ps": 45, "percent_of_heat": 2.4}, {"branch": 1, "at": "q = (1/11, 0, 0)", "equivalent_wavevectors": 6, "frequency_cm-1": 18, "speed_km_per_s": 3.0, "lifetime_ps": 49, "percent_of_heat": 2.2}], "heat_capacity_weighted_anharmonic_linewidth_percent_of_frequency": 1.8, "cubic_forces_at_classical_thermal_displacements_percent_of_harmonic": 15, "four_phonon_percent_of_heat_carrying_phonons_scattering": 12, "tunnelling_percent_of_conductivity": 3}, "structure": {"cell": {"a": 5.088, "c": 13.686}, "sites": [["Zn", "3a", 0, 0, 0], ["Ni", "3a", 0, 0, 0.211], ["Ni", "3a", 0, 0, 0.7186], ["Ir", "3a", 0, 0, 0.5181], ["O", "9b", 0.0068, 0.3568, 0.7834], ["O", "9b", 0.0413, 0.6736, 0.2787]], "relaxed_in": "r²SCAN+U (U = 2.4 eV on Ni)", "starting_structure": "a calculated one from the Alexandria database"}, "ground_state": {"method": "r²SCAN+U", "program": "dft", "energy_above_hull_meV_per_atom": 50, "magnetic_order": "ferrimagnetic"}, "notes_on_the_results": {"notes": ["The conductivity would be 14% higher without four-phonon scattering, and 1% lower in the relaxation-time approximation.", "Our own correction for the longest sound waves, which phono3py's mesh samples poorly, gives 14% of the conductivity.", "The grains' walls are taken to scatter every phonon. The conductivity in grains includes 0.20 W/(m K) of tunnelling, which was calculated again with the walls' scattering added to the modes' widths. The values by axis within one grain include tunnelling.", "By the fitted force constants, the lowest optical mode at Γ is 124 cm⁻¹, moving the atoms mostly along c, with 75% of its kinetic energy on Zn; and the lowest mode of the waves that double the cell, at q = (0, 0, 3/2), is 81 cm⁻¹, moving the atoms mostly perpendicular to c, with 53% of its kinetic energy on Ir, 19% on O (11% on O1), 17% on Ni (16% on Ni1) and 11% on Zn. A mode can be low because its atoms are heavy, so these shares needn't show which atom is held most loosely.", "A separate calculation of its harmonic spectrum, by frozen waves, found no imaginary mode at its own wavevectors.", "The remaining notes are on the crystal's structure and ground state.", "The crystal has moments on Ir, which has no U, and in our tests on such compounds so narrow a gap in r²SCAN+U was typically a seventh of HSE06's."]}, "run_times": {"this_property": ["Drawing of randomly displaced supercells: 3 s on 4 vCPUs (Intel Xeon).", "r²SCAN+U single point, 146 runs (spin-polarised): from 34 s (30 atoms, 50 k-points) to 5.6 min (50 atoms, 98 k-points) on 16 vCPUs (Intel Xeon), summing to 3.6 h.", "PBEsol+U single point, 14 runs (10 atoms, spin-polarised): from 8 s (4×4×4 k-mesh, light settings) to 40 s (8×8×8 k-mesh) on 4 vCPUs (Intel Xeon), summing to 4.6 min.", "PBEsol+U search for the lowest filling of the orbitals, 2 runs (10 atoms, 3×3×3 k-mesh, spin-polarised, light settings): 9 to 20 s each on 4 vCPUs (Intel Xeon).", "PBEsol+U relaxation (10 atoms, 6×6×6 k-mesh, spin-polarised, 6 steps): 25 s on 16 vCPUs (Intel Xeon).", "PBEsol+U single point with band energies (10 atoms, 432 k-points, bands at 249 k-points, spin-polarised): 27 s on 16 vCPUs (Intel Xeon).", "PBEsol+U single point with band energies, 2 runs (10 atoms, 432 k-points, spin-polarised): 39 s (bands at 15 k-points) and 54 s (bands at 66 k-points) on 4 vCPUs (Intel Xeon).", "PBEsol+U DFPT permittivity and Born charges with their ground state (10 atoms, 432 k-points, further k-points of its own for the field's response, spin-polarised): 70 s on 16 vCPUs (Intel Xeon).", "phono3py and FourPhonon, phonon Boltzmann transport with three-phonon scattering and randomly sampled four-phonon processes, after a fit of force constants to given forces (10 atoms, 1,089 three-phonon q-points): 4.5 min on 16 vCPUs (AMD EPYC).", "Together these used 59 vCPU-hours."]}}